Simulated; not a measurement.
{"formula": "CaBiCr2O8", "space_group": "F222", "property": "magnetic moments under pressure", "method": {"name": "r²SCAN+U (U = 1 eV on Cr), from cells of slightly less and more volume with the shape and atoms relaxed, at 0 K", "program": "dft", "known_error": "In our tests of r²SCAN on three strongly magnetic metals, the net moment's fall with pressure was within 12% of the measured one in two of them, but three times too small in YFe₂, and in 29 crystals whose d ln m/d ln V was 1 or more, another meta-GGA found no magnetic order in half, and typically differed by a factor of two in the rest."}, "notes": ["The values leave out spin–orbit coupling.", "The remaining notes are on the crystal's structure and ground state.", "r²SCAN+U can choose the wrong magnetic order, or give one to a crystal that really has none.", "With a U, an order of the d orbitals can distort a crystal far more than it really does."], "caution": "The crystal's structure or ground state is in some doubt; see the notes after the results.", "values": {"log_moment_slope_with_log_volume": 0.72, "hydrostatic_bulk_modulus_GPa": 96.8}, "structure": {"cell": {"a": 6.337, "b": 10.206, "c": 10.271}, "sites": [["Ca", "4a", 0, 0, 0], ["Bi", "4d", 0.25, 0.25, 0.75], ["Cr", "4b", 0, 0, 0.5], ["Cr", "4c", 0.25, 0.25, 0.25], ["O", "16k", 0.0865, 0.1599, 0.1612], ["O", "16k", 0.1646, 0.0926, 0.5889]], "relaxed_in": "r²SCAN+U (U = 1 eV on Cr)", "starting_structure": "a calculated one from the Alexandria database"}, "ground_state": {"method": "r²SCAN+U", "program": "dft", "energy_above_hull_meV_per_atom": 49, "magnetic_order": "ferromagnetic"}, "notes_on_the_results": {"notes": ["With 2% less and more volume (steps of 0.02 in ln V), and the shape and atoms relaxed, in the same magnetic order, the pressure changes by +2.06 and −1.81 GPa, which is a bulk modulus of 96.8 GPa. Each 1% of volume changes a by 0.16%, b by 0.50% and c by 0.34%.", "The integral of the spin density's size, which is 0.13 μB per atom, changes by −1.52% when squeezed and by +1.35% when stretched, so d ln m/d ln V is 0.72. The net moment doesn't change.", "The remaining notes are on the crystal's structure and ground state.", "The crystal's structure is within 0.1 Å of space group I-4m2.", "The crystal's relaxation began in space group I-4m2 with 12 atoms in the primitive cell, and didn't keep that symmetry.", "The crystal comes out as a metal with its U, which suits insulators: a U favours moments, and an order of charges or orbitals that would open a gap can be missed."]}, "run_times": {"this_property": ["r²SCAN+U relaxation in a fixed cell, 8 runs (12 atoms, 8×8×8 k-mesh, spin-polarised): from 37 s (2 steps) to 81 s (6 steps) on 16 vCPUs (AMD EPYC), summing to 7.4 min."]}}